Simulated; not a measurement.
{"formula": "BaCa11", "space_group": "P6/mmm", "property": "electric field gradients and quadrupole couplings", "method": {"name": "r²SCAN", "program": "dft", "known_error": "In our tests on 74 crystals, none a known magnet or with a U, 83 quadrupole couplings lay typically 10% from the measured ones, but small ones can be far off, and in four salts with nearly degenerate d orbitals Fe's Mössbauer splittings were mostly 1.6 to 3 times too large."}, "notes": ["The gradients are for atoms at rest. Vzz is the tensor's principal value of largest size. A coupling is the size of eQVzz/h, for the isotope's tabulated quadrupole moment Q (Stone, IAEA, INDC(NDS)-0833, 2021). A site's number counts its element's sites in the structure's order."], "caution": "Some of these results are doubtful; see the notes after them.", "values": {"sites": {"Ba": {"Vzz_1e21_V_per_m2": 10.7, "asymmetry": 0.01, "Vzz_axis": "along c (towards a neighbouring Ba)", "isotope": "137Ba", "quadrupole_coupling_size_MHz": 61.1, "highest_NQR_line_MHz": 30.5}, "Ca1": {"Vzz_1e21_V_per_m2": -0.03}, "Ca2": {"Vzz_1e21_V_per_m2": 0.07, "asymmetry": 0.18, "isotope": "43Ca", "quadrupole_coupling_size_MHz": 0.074, "highest_NQR_line_MHz": 0.016}, "Ca3": {"Vzz_1e21_V_per_m2": 0.12, "asymmetry": 0.04, "isotope": "43Ca", "quadrupole_coupling_size_MHz": 0.121, "highest_NQR_line_MHz": 0.026}}}, "structure": {"cell": {"a": 12.742, "c": 3.887}, "sites": [["Ba", "1a", 0, 0, 0], ["Ca", "2c", "1/3", "2/3", 0], ["Ca", "3f", 0.5, 0, 0], ["Ca", "6m", 0.1782, 0.3564, 0.5]], "relaxed_in": "r²SCAN", "starting_structure": "a calculated one from the Alexandria database"}, "ground_state": {"method": "r²SCAN", "program": "dft", "energy_above_hull_meV_per_atom": 29, "magnetic_order": "antiferromagnetic"}, "notes_on_the_results": {"notes": ["The run for the nuclei lost most of the crystal's weak moments, so its values aren't those of the magnetic state.", "At Ca1, Ca2 and Ca3, a coarser mesh of k-points may change the gradient by up to a quarter, or by 0.04 × 10²¹ V/m² where it is small.", "At Ca1 the asymmetry comes out as 0.83, and 43Ca's coupling and highest NQR line as 0.034 and 0.007 MHz. Only Vzz is given as a value, and it shows only that the gradient is near zero, since in a metal so small a one may be mostly the k-mesh's noise.", "Where the asymmetry is near 1, Vzz's sign and axis say little.", "The remaining notes are on the crystal's structure and ground state.", "DFT often gives a metal weak moments that the real one lacks, so this one's may not be real."]}, "run_times": {"this_property": ["r²SCAN single point with electric field gradients, 2 runs (24 atoms, spin-polarised): 4.0 min (96 k-points) and 7.2 min (240 k-points) on 16 vCPUs (AMD EPYC)."]}}